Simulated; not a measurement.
{"material": "amorphous SiO₂/largely crystalline HfO₂ with an oxide layer of 50% Hg and 50% Zr", "family": "dipole layers between amorphous silica and largely crystalline hafnia", "design": {"dopant": "Zr", "codopant": "Hg", "share": 50}, "added_cations_1e14_per_cm2": {"Hg": 3.63, "Zr": 3.63}, "method": "Learned potentials made this structure. NEP89 quenched the two films, and PET-MAD relaxed them, and then, with every mass set to 25 u, melted the middle of the stack at 5000 K, held it at 3200 K for 4.5 ps, cooled it to 1400 K in 9 ps and then to 100 K, and relaxed it. r²SCAN at 500 eV (PAW, Γ point, dipole correction) then relaxed it for up to 12 steps, towards 0.12 eV/Å. Atoms tagged 0 stayed where the potentials put them, and those tagged 2 moved as one body. The undoped stacks' and crystalline oxides' values were calculated beforehand in the DFT code, with the same PAW files. A threshold shift is the vacuum step of a blank, which is the same stack with a layer of HfO₂, less this stack's.", "check_against_measurements": "This method missed its check: for six elements, differences between mean shifts were 0.32 V off, where 0.25 was allowed and predicting no change gives 0.44. That supports a large change's direction, and not its size. The other quantities are unchecked. No measured shift was compared for Hg. No measured shift was compared for Zr.", "limits": "There is no silicon channel, gate metal or fixed charge, and the layer was put at the interface by hand. The potentials have no explicit long-range electrostatics. PET-MAD's energies favour large dipoles more than r²SCAN's do, so it probably exaggerates differences between layers. The slab's free faces can set its gap. The melt's height is fixed by an assumed volume for each oxide, which the added thickness mostly repeats.", "note": "This is one small glass. Its step scatters from glass to glass by 0.6 to 1.2 V, depending on the layer, so only the mean of many is a prediction. A state's shares are as the DFT code divides it among the atoms, and another division would give other shares.", "zero_of_the_shifts": "The blank only adds HfO₂ to HfO₂, which should shift nothing, yet its vacuum step lies 0.26 ± 0.05 V from that of the stack with no layer, for an unknown cause. So the zero of these shifts is unsure by about that much, and those from the blank were mostly more negative than the measured ones.", "left_out_of_the_mean_because": "the gap was under 0.2 eV", "r2SCAN": {"vacuum_step_hafnia_less_silica_eV": -1.528, "slab_gap_eV": 0.044, "highest_filled_state_shares": {"O": 0.92, "Si": 0.03, "Hf": 0.0, "Hg": 0.05, "Zr": 0.0}, "lowest_empty_state_shares": {"O": 0.95, "Si": 0.01, "Hf": 0.02, "Hg": 0.02, "Zr": 0.01}, "threshold_shift_V": 0.14, "largest_force_left_eV_per_angstrom": 0.061, "dopants": {"Hg": {"effective_coordination_number": 1.62, "oxygen_bond_angstrom": 2.072, "share_of_its_oxygens_on_Si": 0.43, "share_of_its_oxygens_on_Hf": 0.43}, "Zr": {"effective_coordination_number": 5.72, "oxygen_bond_angstrom": 2.101, "share_of_its_oxygens_on_Si": 0.2, "share_of_its_oxygens_on_Hf": 0.75}}, "Si_O_Si_bridges": 42, "oxygens_on_one_Si": 12, "O_O_bonds": 0}, "structure_from_the_learned_potentials": {"cell_angstrom": [10.5, 10.5, 29.0], "elements": "O O O Si O O Si Si O O O O O O Si O O Si Si O O O Si O O Si Si Si Si O O O Si Si O O O O O O O O O Si O Si O O O O O O Si Si Si O Si O Si O Si O O Si O Si Si O O O O O O O Hf O O O Hf O O O Hf O O O O Hf Hf Hf O Hf Hf Hf O Hf Hf O Hf O Hf Hf O O O Hf Hf O O O O O Hf O O O Hf O O O Hf Hf O Hf O Hf Hf O O O O O O O O O Hf O O O O O O O Hg Hg O O O Zr O O O Hg O Zr O Zr Zr O O Hg O O", "tags": "00101011101100111000011000001111010101111000110011001100011111110000110021212221121112122211212111211121221221111212221222212111111222112222121211111111111111111111", "positions_angstrom": [[1.993, 1.491, 8.742], [4.124, 2.274, 7.345], [1.956, 9.371, 11.927], [9.264, 4.665, 5.82], [8.642, 8.826, 9.744], [5.684, 2.677, 5.313], [4.675, 9.758, 9.384], [3.871, 4.102, 11.053], [8.299, 0.866, 10.261], [8.797, 4.752, 7.375], [6.76, 3.521, 14.98], [0.957, 5.734, 9.513], [2.145, 7.383, 7.805], [10.11, 0.345, 8.497], [6.337, 5.622, 10.069], [9.933, 8.64, 12.303], [3.64, 3.326, 9.638], [0.971, 0.713, 7.734], [4.201, 2.12, 5.739], [4.209, 0.537, 5.377], [8.827, 8.846, 5.83], [10.07, 1.651, 16.445], [8.694, 10.334, 9.104], [0.707, 1.694, 6.451], [6.186, 9.282, 5.81], [2.077, 8.446, 6.572], [9.853, 7.606, 6.14], [4.667, 9.713, 6.198], [3.485, 9.528, 11.373], [7.635, 5.362, 11.04], [6.513, 7.122, 9.53], [6.543, 4.618, 8.816], [0.854, 7.152, 8.769], [8.74, 4.159, 11.116], [7.365, 2.613, 7.444], [4.888, 5.344, 10.701], [4.688, 10.034, 7.786], [3.903, 0.323, 10.401], [1.218, 6.783, 11.979], [0.742, 8.289, 9.92], [4.55, 9.46, 12.559], [10.065, 7.369, 7.766], [2.804, 2.816, 5.166], [7.881, 3.848, 8.362], [3.814, 8.504, 10.078], [8.06, 9.596, 15.534], [1.689, 9.894, 7.177], [1.978, 3.761, 7.443], [10.235, 4.645, 11.5], [6.178, 9.612, 9.942], [3.549, 8.567, 5.897], [7.71, 10.076, 7.833], [3.906, 2.885, 16.536], [1.087, 5.428, 11.111], [2.926, 2.761, 8.312], [8.186, 3.61, 5.147], [1.425, 3.113, 6.058], [7.374, 8.019, 11.831], [8.527, 8.072, 12.978], [7.988, 9.277, 13.917], [7.177, 8.394, 10.284], [8.274, 3.403, 12.454], [6.98, 8.608, 16.2], [0.808, 8.285, 11.542], [9.304, 6.249, 5.404], [7.235, 2.443, 5.822], [7.643, 9.903, 6.223], [7.726, 0.898, 5.531], [8.766, 3.461, 9.658], [2.368, 4.562, 11.446], [0.268, 4.088, 5.487], [0.856, 7.983, 5.588], [8.208, 4.806, 23.8], [9.208, 8.291, 20.293], [1.664, 3.054, 23.424], [3.302, 5.704, 14.379], [8.206, 1.307, 23.796], [0.192, 10.055, 22.039], [9.579, 8.304, 22.325], [2.75, 2.855, 15.416], [6.561, 6.412, 17.988], [0.19, 3.056, 22.037], [2.819, 6.57, 19.778], [6.8, 8.286, 19.616], [9.337, 4.807, 20.196], [2.915, 10.062, 21.841], [9.049, 3.311, 18.061], [1.664, 10.055, 23.426], [1.665, 6.553, 23.42], [6.915, 6.554, 23.428], [6.565, 3.017, 17.96], [0.106, 1.178, 18.429], [4.331, 8.306, 22.323], [8.049, 6.643, 19.631], [2.959, 8.307, 23.792], [7.966, 10.009, 19.726], [5.377, 4.847, 18.43], [3.935, 8.252, 20.272], [6.911, 3.054, 23.425], [6.144, 5.648, 13.635], [7.89, 3.079, 19.739], [7.94, 4.805, 13.879], [0.516, 1.306, 23.852], [1.376, 10.187, 17.919], [2.959, 4.804, 23.791], [9.578, 1.305, 22.325], [7.999, 2.583, 16.315], [5.767, 8.308, 23.853], [5.44, 3.054, 22.035], [1.554, 4.928, 19.861], [9.36, 1.418, 20.128], [3.872, 6.331, 18.086], [2.682, 9.858, 19.563], [2.917, 6.556, 21.837], [4.45, 3.45, 12.405], [5.443, 6.556, 22.038], [4.326, 1.304, 22.325], [0.518, 4.807, 23.85], [6.822, 4.811, 19.891], [8.166, 10.055, 21.842], [6.914, 10.055, 23.425], [9.576, 4.805, 22.325], [8.209, 8.305, 23.798], [4.791, 4.42, 14.158], [0.518, 8.302, 23.851], [2.535, 2.965, 19.784], [0.061, 4.783, 18.477], [4.834, 1.589, 16.469], [1.528, 7.9, 16.189], [1.592, 1.141, 19.948], [4.069, 1.347, 20.152], [8.165, 6.555, 21.842], [0.193, 6.554, 22.031], [5.766, 4.805, 23.85], [4.456, 7.817, 16.135], [6.673, 10.247, 18.103], [4.33, 4.804, 22.321], [5.765, 1.304, 23.851], [2.912, 3.05, 21.838], [2.957, 1.306, 23.801], [4.146, 4.771, 20.159], [8.162, 3.058, 21.841], [1.358, 5.331, 17.022], [5.445, 10.056, 22.032], [4.568, 8.617, 14.33], [9.333, 0.888, 12.044], [7.738, 0.7, 15.685], [9.582, 9.172, 15.913], [1.574, 8.038, 19.218], [5.317, 1.168, 18.483], [4.182, 9.894, 18.251], [3.778, 3.048, 18.185], [9.226, 3.982, 15.288], [0.8, 3.574, 15.463], [9.57, 6.643, 18.19], [0.179, 8.482, 17.51], [4.625, 4.376, 16.324], [5.739, 8.398, 17.739], [2.846, 6.449, 16.172], [1.089, 2.982, 18.345], [6.815, 1.358, 19.976], [10.231, 0.887, 14.433], [9.358, 10.021, 18.327], [8.77, 6.635, 13.647]]}, "structure_after_r2SCAN": {"cell_angstrom": [10.5, 10.5, 29.0], "elements": "O O O Si O O Si Si O O O O O O Si O O Si Si O O O Si O O Si Si Si Si O O O Si Si O O O O O O O O O Si O Si O O O O O O Si Si Si O Si O Si O Si O O Si O Si Si O O O O O O O Hf O O O Hf O O O Hf O O O O Hf Hf Hf O Hf Hf Hf O Hf Hf O Hf O Hf Hf O O O Hf Hf O O O O O Hf O O O Hf O O O Hf Hf O Hf O Hf Hf O O O O O O O O O Hf O O O O O O O Hg Hg O O O Zr O O O Hg O Zr O Zr Zr O O Hg O O", "tags": "00101011101100111000011000001111010101111000110011001100011111110000110021212221121112122211212111211121221221111212221222212111111222112222121211111111111111111111", "positions_angstrom": [[1.993, 1.491, 8.742], [4.124, 2.274, 7.345], [1.825, 9.478, 11.87], [9.264, 4.665, 5.82], [8.599, 8.884, 9.804], [5.684, 2.677, 5.313], [4.634, 9.808, 9.392], [3.852, 4.12, 11.04], [8.242, 0.943, 10.175], [8.797, 4.752, 7.375], [6.537, 3.37, 14.955], [0.963, 5.742, 9.524], [2.145, 7.383, 7.805], [10.11, 0.345, 8.497], [6.311, 5.654, 10.031], [9.856, 8.581, 12.318], [3.624, 3.338, 9.641], [0.971, 0.713, 7.734], [4.201, 2.12, 5.739], [4.209, 0.537, 5.377], [8.827, 8.846, 5.83], [9.628, 1.358, 16.482], [8.685, 10.353, 9.08], [0.707, 1.694, 6.451], [6.186, 9.282, 5.81], [2.077, 8.446, 6.572], [9.853, 7.606, 6.14], [4.667, 9.713, 6.198], [3.374, 9.629, 11.357], [7.601, 5.434, 11.025], [6.463, 7.169, 9.514], [6.545, 4.646, 8.793], [0.854, 7.152, 8.769], [8.715, 4.252, 11.133], [7.365, 2.613, 7.444], [4.877, 5.355, 10.697], [4.688, 10.034, 7.786], [3.869, 0.397, 10.395], [1.243, 6.841, 11.963], [0.681, 8.296, 9.906], [4.347, 9.569, 12.633], [10.065, 7.369, 7.766], [2.804, 2.816, 5.166], [7.881, 3.848, 8.362], [3.745, 8.577, 10.103], [7.617, 9.404, 15.566], [1.689, 9.894, 7.177], [1.978, 3.761, 7.443], [10.207, 4.732, 11.53], [6.128, 9.658, 9.985], [3.549, 8.567, 5.897], [7.71, 10.076, 7.833], [3.551, 2.594, 16.513], [1.084, 5.465, 11.122], [2.926, 2.761, 8.312], [8.186, 3.61, 5.147], [1.425, 3.113, 6.058], [7.289, 8.03, 11.844], [8.456, 7.996, 12.965], [7.93, 9.156, 13.984], [7.12, 8.429, 10.292], [8.234, 3.485, 12.476], [6.413, 8.446, 16.049], [0.742, 8.315, 11.521], [9.304, 6.249, 5.404], [7.235, 2.443, 5.822], [7.643, 9.903, 6.223], [7.726, 0.898, 5.531], [8.743, 3.508, 9.696], [2.357, 4.587, 11.461], [0.268, 4.088, 5.487], [0.856, 7.983, 5.588], [7.784, 4.509, 23.798], [8.774, 8.007, 20.265], [1.24, 2.756, 23.422], [3.071, 5.48, 14.458], [7.782, 1.009, 23.794], [-0.232, 9.757, 22.037], [9.155, 8.006, 22.323], [2.323, 2.53, 15.489], [6.202, 6.126, 17.933], [-0.234, 2.758, 22.035], [2.45, 6.265, 19.773], [6.37, 7.959, 19.634], [8.921, 4.519, 20.193], [2.491, 9.764, 21.839], [8.674, 3.058, 18.089], [1.24, 9.757, 23.424], [1.241, 6.255, 23.418], [6.491, 6.256, 23.426], [6.202, 2.717, 17.942], [-0.271, 0.908, 18.461], [3.907, 8.009, 22.32], [7.619, 6.306, 19.613], [2.535, 8.009, 23.79], [7.499, 9.69, 19.745], [4.988, 4.56, 18.4], [3.53, 7.958, 20.261], [6.487, 2.756, 23.423], [6.006, 5.613, 13.776], [7.492, 2.776, 19.743], [7.803, 4.762, 13.954], [0.092, 1.008, 23.85], [0.98, 9.876, 17.982], [2.535, 4.506, 23.788], [9.154, 1.007, 22.323], [7.66, 2.394, 16.335], [5.343, 8.01, 23.85], [5.016, 2.756, 22.032], [1.159, 4.628, 19.896], [8.938, 1.123, 20.098], [3.573, 6.139, 18.058], [2.295, 9.591, 19.611], [2.493, 6.258, 21.834], [4.408, 3.44, 12.398], [5.019, 6.258, 22.036], [3.902, 1.006, 22.323], [0.094, 4.51, 23.848], [6.408, 4.519, 19.867], [7.742, 9.757, 21.839], [6.49, 9.757, 23.422], [9.152, 4.507, 22.323], [7.785, 8.007, 23.796], [4.681, 4.313, 14.18], [0.094, 8.004, 23.849], [2.159, 2.682, 19.778], [-0.312, 4.495, 18.509], [4.451, 1.275, 16.439], [1.073, 7.667, 16.138], [1.177, 0.877, 19.974], [3.655, 1.037, 20.117], [7.741, 6.257, 21.84], [-0.231, 6.256, 22.028], [5.342, 4.507, 23.847], [3.93, 7.761, 16.119], [6.28, 9.894, 18.086], [3.906, 4.507, 22.318], [5.341, 1.006, 23.849], [2.488, 2.752, 21.835], [2.533, 1.008, 23.798], [3.738, 4.482, 20.113], [7.738, 2.76, 21.838], [1.053, 5.154, 17.142], [5.021, 9.758, 22.03], [4.137, 8.646, 14.346], [9.214, 0.917, 11.968], [7.328, 0.502, 15.735], [9.021, 8.886, 16.209], [1.167, 7.721, 19.259], [4.916, 0.878, 18.456], [3.796, 9.599, 18.278], [3.431, 2.754, 18.17], [8.973, 3.878, 15.428], [0.491, 3.404, 15.487], [9.179, 6.336, 18.218], [-0.167, 8.105, 17.61], [4.32, 4.052, 16.314], [5.295, 8.084, 17.716], [2.478, 6.259, 16.167], [0.723, 2.695, 18.322], [6.391, 1.049, 19.945], [9.94, 0.814, 14.404], [8.997, 9.661, 18.399], [8.67, 6.553, 13.639]]}, "run_times": ["melt and quench of 2 cells with the learned potential PET-MAD, 64 runs (164 atoms): 2,432 to 6,068 s each on 4 vCPUs (AMD EPYC, Intel Xeon).", "r²SCAN relaxation, 117 runs (164 atoms): 139 to 2,108 s each on 16 vCPUs (AMD EPYC, Intel Xeon).", "HSE06 single point, 2 runs (164 atoms): 415 to 482 s each on 16 vCPUs (AMD EPYC)."]}